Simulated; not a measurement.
{"formula": "Rb3Nb2AsSe11", "space_group": "Cc", "property": "Bader charges", "method": {"name": "r²SCAN+rVV10, with Bader's analysis of the density", "program": "our DFT code", "known_error": "In our tests on over 100 crystals, our DFT code's and VASP's mean charges of an element differed by 0.01 e in the median, and by about 0.3 e at most, in perchlorates, where our DFT code's match a calculation with all the electrons."}, "notes": ["Sites are numbered by element in the order of the structure's list, and are given only where an element's atoms differ by 0.05 e or more.", "A Bader charge is not an oxidation state: in a salt it's usually smaller, and in an alloy it also counts how the atoms share the space.", "Our own script averages the atoms' charges, and gives any maximum of the density on a bond between two like atoms of a non-metal or metalloid to those atoms.", "The remaining notes are on the crystal's structure and ground state.", "The gap in r²SCAN+rVV10 is typically 20 to 30% too narrow, by our tests."], "structure": {"cell": {"a": 15.099, "b": 13.216, "c": 10.045, "beta": 99.97}, "sites": [["Rb", "4a", 0, 0.0676, 0], ["Rb", "4a", 0.1114, 0.4211, 0.7562], ["Rb", "4a", 0.2482, 0.0783, 0.6703], ["Nb", "4a", 0.1993, 0.2283, 0.2735], ["Nb", "4a", 0.3822, 0.2957, 0.0871], ["As", "4a", 0.4641, 0.1577, 0.8219], ["Se", "4a", 0.0334, 0.168, 0.6738], ["Se", "4a", 0.0882, 0.3101, 0.0775], ["Se", "4a", 0.1176, 0.343, 0.4311], ["Se", "4a", 0.1298, 0.0792, 0.3315], ["Se", "4a", 0.2028, 0.2056, 0.0145], ["Se", "4a", 0.296, 0.4635, 0.0263], ["Se", "4a", 0.3052, 0.4059, 0.2493], ["Se", "4a", 0.3307, 0.2514, 0.4792], ["Se", "4a", 0.3679, 0.1613, 0.2927], ["Se", "4a", 0.3948, 0.3198, 0.8294], ["Se", "4a", 0.3943, 0.1, 0.0102]], "relaxed_in": "r²SCAN+rVV10", "starting_structure": "a measured one from the Crystallography Open Database"}, "values": {"mean_charges_e": {"Rb": 0.82, "Nb": 1.73, "As": 0.44, "Se": -0.58}, "charges_of_unlike_sites_e": {"Se1": -0.81, "Se2": -0.5, "Se3": -0.65, "Se4": -0.84, "Se5": -0.49, "Se6": -0.47, "Se7": -0.44, "Se8": -0.43, "Se9": -0.44, "Se10": -0.61, "Se11": -0.68}, "mean_basin_volumes_Å3": {"Rb": 28.0, "Nb": 13.2, "As": 24.6, "Se": 32.6}}, "ground_state": {"method": "r²SCAN+rVV10", "program": "our DFT code", "energy_above_hull_meV_per_atom": 0, "magnetic_order": "none"}, "run_times": {"this_property": ["Our DFT code, r²SCAN+rVV10 single point with Bader charges (34 atoms, 45 k-points): 80 s on 16 vCPUs (AMD EPYC)."]}}